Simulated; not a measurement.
{"formula": "MnGa2AsO8", "space_group": "Cmmm", "property": "optical response and colour of a metal", "method": {"name": "r²SCAN+U (U = 1.7 eV on Mn)", "program": "dft", "known_error": "In our tests on 21 metals, its reflectance near 633 nm missed the measured one by 4 percentage points in the median, but by 19 to 28 in copper, TiN and AuAl₂, and in an earlier test by 38 in VN."}, "notes": ["The spectrum is that of independent particles, without local fields or spin–orbit coupling. The free electrons' damping isn't calculated, but taken as 0.1 eV. The transitions between bands are smeared by 0.1 eV, and their lifetimes, which would smooth peaks and dips, are left out.", "A reflectance is a flat surface's at normal incidence, and the colour is that of its mirror reflection in daylight. They and ε are means over polarisations. The film is free-standing and has that mean ε, and the sunlight is AM1.5G. The sphere is far smaller than the wavelength, and a value for a range is a mean over photon energy.", "These are the figures of the magnetic order that is given, and can change much with that order. The plasma energy and colour can be far off if the moments are false.", "The lowest plasmon is taken as the first energy at which ε₁ rises through zero with an ε₂ under 2, or under 5 if that zero is sharp. The strongest peak of energy loss can lie far higher.", "The remaining notes are on the crystal's structure and ground state.", "r²SCAN+U can choose the wrong magnetic order, or give one to a crystal that really has none."], "caution": "The crystal's structure or ground state is in some doubt; see the notes after the results.", "values": {"unscreened_plasma_energy_of_free_electrons_eV": 1.56, "least_unscreened_plasma_energy_over_polarisations_eV": 1.28, "polarisation_of_plasmon_and_onset": "along a", "lowest_plasmon_eV": 1.07, "interband_onset_eV": null, "width_of_clear_window_above_plasmon_eV": 0.0, "reflectance_percent": {"450 nm": 20, "550 nm": 17, "633 nm": 13, "650 nm": 13}, "permittivity_at_633_nm": {"ε1": 4.6, "ε2": 0.44}, "interband_ε2": {"0.5 eV": 7.7, "0.75 eV": 2.9, "1 eV": 1.5, "1.25 eV": 1.2, "1.5 eV": 1.0, "2 eV": 0.39, "3 eV": 2.8, "5 eV": 4.2}, "colour_CIELAB": {"L*": 48, "a*": -5, "b*": -6, "C*": 8}, "sunlight_absorbed_by_an_opaque_piece_percent": 82, "daylight_through_a_10_nm_film_percent": 86, "width_of_hyperbolic_range_eV": 0.0, "absorption_of_a_small_sphere_in_water_um2_per_um3": {"400 to 700 nm": 5.0, "700 to 1350 nm": 5.4}, "mean_interband_ε2_from_800_to_2500_nm": 2.3}, "structure": {"cell": {"a": 6.196, "b": 6.443, "c": 5.8}, "sites": [["Mn", "2a", 0, 0, 0], ["Ga", "4l", 0, 0.5, 0.2511], ["As", "2d", 0, 0, 0.5], ["O", "4g", 0.2987, 0, 0], ["O", "4h", 0.2936, 0, 0.5], ["O", "8n", 0, 0.1857, 0.2581]], "relaxed_in": "r²SCAN+U (U = 1.7 eV on Mn)", "starting_structure": "a calculated one from the Alexandria database"}, "ground_state": {"method": "r²SCAN+U", "program": "dft", "energy_above_hull_meV_per_atom": 93, "magnetic_order": "ferromagnetic"}, "notes_on_the_results": {"notes": ["The free electrons' plasma energy is 1.56 eV (2.0 along a, 1.3 along b and 1.3 along c). The plasmon is given for light polarised along a, where the crystal conducts best. With the transitions between bands, the lowest plasmon lies at 1.07 eV, where that polarisation's ε₁ rises through zero and ε₂, with the free electrons' part, is 1.7. By axis, the lowest plasmons are: 1.07 eV along a, 0.90 eV along b and none under 8 eV (a zero at 0.78 eV is too damped) along c.", "Up to 8 eV, the mean ε₂ of the transitions between bands has local peaks of 3.0 at 2.9 eV and 4.8 at 4.6 eV. For light polarised along a, the ε₂ of the transitions between bands is already over 1 at 0.3 eV, the lowest energy that is looked at, so no onset is given. But it falls under 1 higher up. Counting only energies below 5 eV, it stays there longest from 1.60 eV, and that stretch ends at 2.41 eV. It is over 1 at the plasmon, so no clear window, in which it would stay under 1, opens there.", "At 633 nm, depending on the polarisation, it reflects 12% along a, 11% along b and 17% along c, a contrast of 5 points by the unrounded values.", "Between 0.5 and 5 eV, a small sphere of it in water absorbs with its most prominent peak at 0.74 eV, where its cross-section for each volume is 20 μm² per μm³ and ε is −2.8 + 2.2i for the polarisation that absorbs most. By 5 eV that cross-section has risen further, to 40. The sphere's plasmon needs ε₁ near −3.5 and a small ε₂.", "From 0.79 eV to 1.06 eV, ε₁ is negative for one polarisation and positive for another. But to count as hyperbolic it has to be larger in size than ε₂ in both, and no such range is 0.05 eV wide. Within that stretch it comes nearest at 0.92 eV, where ε is −2.0 + 3.1i along a, 0.25 + 1.3i along b and 1.5 + 2.2i along c.", "The remaining notes are on the crystal's structure and ground state.", "The ground state's Fermi level lies about 0.6 eV below a gap of about 1.5 eV, with 1 hole between them for every 12 atoms.", "The crystal comes out as a metal with its U, which suits insulators: a U favours moments, and an order of charges or orbitals that would open a gap can be missed."]}, "run_times": {"this_property": ["r²SCAN+U single point with independent-particle optics (12 atoms, 768 k-points, 384-point k-mesh for the optics, 99 bands, k·p interpolation between the k-points, spin-polarised): 56 s on 16 vCPUs (AMD EPYC)."]}}